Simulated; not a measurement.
{"formula": "Gd2NpN4", "space_group": "Pbam", "property": "altermagnetism and spin splitting", "method": {"name": "r²SCAN", "program": "dft", "known_error": "Its classing of a given order agreed with a second analysis for all 137 antiferromagnets in our tests, so it is as sure as the calculated order and structure."}, "notes": ["These values belong to the calculated collinear order, which may well not be the real one, and another order would have others.", "The values leave out spin–orbit coupling.", "The remaining notes are on the crystal's structure and ground state.", "A partly filled 5f shell has several states in r²SCAN, and a calculation can end in one that is up to 0.1 eV per atom above the lowest, with another gap and another ranking of the magnetic orders.", "The moments on neptunium are the spins alone, without the orbital moment, which opposes the spin and is usually as large or larger. The real moments on neptunium, and their order, may be quite different, or they may vanish.", "r²SCAN puts the filled 5f levels of neptunium too high and the empty ones too low, so the real gap may be much wider than r²SCAN's.", "With spin–orbit coupling a gap in r²SCAN is usually too narrow, so it needn't be nearer the real one than the gap without.", "r²SCAN can choose the wrong magnetic order, or give one to a crystal that really has none."], "caution": "The crystal's structure or ground state is in some doubt; see the notes after the results.", "structure": {"cell": {"a": 5.86, "b": 9.719, "c": 3.54}, "sites": [["Gd", "4g", 0.0676, 0.3222, 0], ["Np", "2b", 0, 0, 0.5], ["N", "4g", 0.2285, 0.0467, 0], ["N", "4h", 0.1384, 0.809, 0.5]], "relaxed_in": "r²SCAN", "starting_structure": "a guess, made by putting other elements into another crystal's structure, and relaxing or resizing it with learned potentials"}, "values": {"is_altermagnet": false, "largest_spin_moment_within_a_sphere_μB": 6.88, "best_other_order_less_best_altermagnet_meV_per_magnetic_atom": -2.7}, "ground_state": {"method": "r²SCAN", "program": "dft", "energy_above_hull_meV_per_atom": 0, "magnetic_order": "antiferromagnetic"}, "notes_on_the_results": {"notes": ["In the calculated order, Np spins are opposed in all of the Np–Np pairs at 3.54 Å. In the calculated order, Gd spins are parallel out to 3.25 Å, and opposed in all of the Gd–Gd pairs at 3.54 Å and in all at 4.80 Å. The real crystal's pattern can be another.", "It isn't an altermagnet, since a translation takes one spin's atoms to the other's, which makes the two spins' bands the same at every k-point. Of the orders that were searched, the best altermagnet lies 2.7 meV per Gd or Np atom higher. That compares the best order of each sort on the structure and k-points of the search's rougher runs, and so leaves out what each gains by relaxing.", "The remaining notes are on the crystal's structure and ground state.", "The ground state's band edges weren't searched for again with spin–orbit coupling, so its gap with that may be too wide."]}}